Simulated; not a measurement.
{"formula": "HfZrMnFe", "space_group": "F-43m", "property": "magnetic ground state among collinear orders", "method": {"name": "r²SCAN", "program": "dft", "known_error": "On metals of V to Ni other than oxides and halides in our tests, it told rightly whether a magnet has a net moment or is an antiferromagnet in 82 of 96, made strong magnets' net moments 14% too large on average, and gave moments to 13 of 22 that have no magnetic order. Its competing phases and elements may have used any of our builds. Put on one zero, their energies agreed within 0.13 meV per atom in nine of ten, but about one magnetic run in fifty ended in another state."}, "notes": ["The moments are spins alone, and a site's is that within a sphere whose radius is about 0.4 of its atom's shortest bond.", "The values with spin–orbit coupling rest on a further run, with no atom moved and the spins started along c. All the others leave it out.", "Moments that are too large can reverse the polarisation's sign, as they do in iron.", "r²SCAN puts the magnetic metals Cr, Fe and Co too low in energy beside many of their compounds, so one that has been made can seem unstable, most of all where that element is among its competing phases.", "In our tests r²SCAN made most magnetic metals' net moments too large, a few by over half. A weak moment can be several times too large, and even a large one may not be real."], "caution": "Some of these results are doubtful; see the notes after them.", "values": {"magnetic_order": "ferrimagnetic", "kind_of_order_is_decided_in_this_method": true, "net_moment_μB_per_formula_unit": 3.78, "magnetisation_T": 0.63, "site_moments_μB": {"Hf": -0.5, "Zr": -0.55, "Mn": 3.46, "Fe": 2.31}, "spin_polarisation_at_fermi_level_percent": -36, "with_spin_orbit": {"sizes_of_spin_moments_μB": {"Hf": 0.5, "Zr": 0.55, "Mn": 3.44, "Fe": 2.3}, "net_spin_moment_μB_per_formula_unit": 3.74}, "without_it_on_the_same_k_points": {"sizes_of_spin_moments_μB": {"Hf": 0.51, "Zr": 0.56, "Mn": 3.44, "Fe": 2.3}, "net_spin_moment_μB_per_formula_unit": 3.72}, "list_of_orders": [{"order": "parallel spins on Mn and Fe with Hf and Zr opposed", "energy_meV_per_magnetic_atom": 0}, {"order": "spins opposed in 1/4 of the Fe–Mn pairs at 3.27 Å and none of the Mn–Mn pairs at 4.63 Å", "energy_meV_per_magnetic_atom": 56}, {"order": "spins opposed in 1/6 of the Fe–Mn pairs at 3.27 Å and 1/3 of the Mn–Mn pairs at 4.63 Å", "energy_meV_per_magnetic_atom": 66}, {"order": "Fe opposed to Mn (spins opposed in all of the Fe–Mn pairs at 3.27 Å and none of the Mn–Mn pairs at 4.63 Å) (1.2 μB on Fe)", "energy_meV_per_magnetic_atom": 294}]}, "structure": {"cell": {"a": 6.545}, "sites": [["Hf", "4a", 0, 0, 0], ["Zr", "4b", 0.5, 0.5, 0.5], ["Mn", "4c", 0.25, 0.25, 0.25], ["Fe", "4d", 0.75, 0.75, 0.75]], "relaxed_in": "r²SCAN", "starting_structure": "a calculated one from the Alexandria database"}, "ground_state": {"method": "r²SCAN", "program": "dft", "energy_above_hull_meV_per_atom": 140}, "notes_on_the_results": {"notes": ["By their coarse meshes of k-points, the list's energies can be several meV off.", "The polarisation is averaged over about 0.1 eV, and is negative since it favours the minority spin.", "This is the lowest state found from 15 collinear starts. The list's distances and energies, per Mn or Fe atom, are from rougher runs with fewer k-points, on the structure relaxed from parallel spins. With the two compared states relaxed and with the full k-points, the best other state of short period whose large spins aren't parallel (spins opposed in 1/3 of the Fe–Mn pairs at 3.27 Å and 2/3 of Mn–Mn at 4.63 Å) lies 66 meV per Mn or Fe atom higher. An order that turns over less often, as with two layers up and two down, or unevenly, as with one spin in four, lies closer to parallel spins, at +56 meV per Mn or Fe atom in the rougher runs, but isn't counted as the best other state. The list leaves out further states, from +83 up."]}}